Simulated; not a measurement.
{"formula": "Mn6(P3O10)(P2O7)2", "space_group": "P2_1/m", "property": "relaxed structure and formation energy", "method": {"name": "r²SCAN+U (U = 1.7 eV on Mn)", "program": "dft", "known_error": "On oxides and halides with a U in our tests, it missed measured formation enthalpies by 0.03 eV per atom and volumes by 1% on average. Its competing phases and elements may have used any of our builds. Put on one zero, their energies agreed within 0.13 meV per atom in nine of ten, but about one magnetic run in fifty ended in another state."}, "notes": ["The hull is built from a list of measured and predicted phases of these elements, in the same method. Most of those were relaxed by a learned potential and then loosely by DFT, which in a few left the potential's cell as it was.", "The energies of the metals with a U, and of O₂, F₂ and Cl₂, each have a shift that is fitted to measured formation enthalpies.", "The states at the Fermi level are averaged over about 0.1 eV.", "A label such as Mn1 counts that element's sites, in the structure's order.", "The formation energy is relative to Mn's fitted energy, black P (measured enthalpies usually start from red P or else from white P, which lies higher) and O₂'s fitted energy.", "Our list of phases has no other structure of this formula, so none was compared.", "The relaxed crystal is itself among the listed phases, one from the Materials Project.", "r²SCAN+U can choose the wrong magnetic order, or give one to a crystal that really has none."], "caution": "Some of these results are doubtful; see the notes after them.", "values": {"formation_energy_eV_per_atom": -2.432, "energy_above_hull_meV_per_atom": 3, "band_gap_eV": 0.0, "states_at_fermi_level_per_eV_per_atom": 0.16, "unenhanced_sommerfeld_coefficient_mJ_per_K2_per_mol_of_atoms": 0.37, "density_g_per_cm3": 3.48, "volume_Å3_per_atom": 12.0, "magnetic_order": "ferromagnetic", "kind_of_order_is_decided_in_this_method": false, "net_moment_μB_per_formula_unit": 29.0, "dimensions_of_bonding": 3, "is_polar": false, "nearest_neighbours_Å": {"P–O": 1.49, "Mn–O": 2.03}, "neighbours": {"Mn1": "6 O at 2.03 to 2.25 Å [MnO₆ octahedron, uneven bonds, angles 76 to 105°]", "Mn2": "6 O (5 at 2.05 to 2.18 and 1 at 2.80 Å) [1 more O at 3.03 Å]", "Mn3": "6 O at 2.10 to 2.27 Å", "P1, P2, P3 and P4": "4 O at 1.49 to 1.62 Å", "O1, O2, O3, O5, O7, O8, O9 and O10": "1 P at 1.51 to 1.53 Å and 2 Mn at 2.09 to 2.27 Å", "O4 and O12": "1 P at 1.49 to 1.50 Å and 1 Mn at 2.03 to 2.05 Å (P–O–Mn 139 to 162°)", "O6": "1 P at 1.51 Å and 2 Mn at 2.05 and 2.80 Å", "O11 and O13": "2 P at 1.57 to 1.62 Å (138 to 141° apart)"}, "shortest_distances_of_other_pairs_Å": {"Mn–Mn": 3.26}, "lowest_mixture_of_other_formulas": [{"formula": "Mn7(P2O7)4", "space_group": "C222_1", "share_of_atoms": 0.581, "formation_energy_eV_per_atom": -2.424, "structure_is_from": "the Materials Project"}, {"formula": "Mn2P2O7", "space_group": "C2/m", "share_of_atoms": 0.297, "formation_energy_eV_per_atom": -2.459}, {"formula": "MnP2O6", "space_group": "C2/c", "share_of_atoms": 0.122, "formation_energy_eV_per_atom": -2.427}], "energy_above_that_mixture_meV_per_atom": 3}, "structure": {"cell": {"a": 5.354, "b": 26.887, "c": 6.469, "beta": 107.47}, "sites": [["Mn", "4f", 0.142, 0.1858, 0.2885], ["Mn", "4f", 0.2081, 0.0499, 0.6868], ["Mn", "4f", 0.1931, 0.6005, 0.0817], ["P", "2e", 0.5693, 0.25, 0.0995], ["P", "4f", 0.2674, 0.1693, 0.8155], ["P", "4f", 0.3038, 0.0245, 0.204], ["P", "4f", 0.3121, 0.6077, 0.6202], ["O", "2e", 0.3848, 0.25, 0.2354], ["O", "2e", 0.8601, 0.25, 0.2108], ["O", "4f", 0.086, 0.1659, 0.9586], ["O", "4f", 0.1394, 0.1928, 0.5999], ["O", "4f", 0.1353, 0.0477, 0.9928], ["O", "4f", 0.1669, 0.0259, 0.3774], ["O", "4f", 0.1348, 0.5941, 0.3934], ["O", "4f", 0.1479, 0.6248, 0.7636], ["O", "4f", 0.4053, 0.1199, 0.8059], ["O", "4f", 0.404, 0.5272, 0.1717], ["O", "4f", 0.427, 0.5549, 0.7226], ["O", "4f", 0.4688, 0.1415, 0.3837], ["O", "4f", 0.5141, 0.2035, 0.9443]], "relaxed_in": "r²SCAN+U (U = 1.7 eV on Mn)", "before_relaxation": {"source": "a calculated one from the Materials Project", "space_group": "P2_1/m", "cell": {"a": 5.394, "b": 27.075, "c": 6.561, "beta": 107.36}, "sites": [["Mn", "4f", 0.1227, 0.1858, 0.2856], ["Mn", "4f", 0.1871, 0.046, 0.6853], ["Mn", "4f", 0.2114, 0.6006, 0.0873], ["P", "2e", 0.5406, 0.25, 0.0945], ["P", "4f", 0.2473, 0.1688, 0.8096], ["P", "4f", 0.2909, 0.0242, 0.2045], ["P", "4f", 0.3221, 0.61, 0.6174], ["O", "2e", 0.3461, 0.25, 0.2212], ["O", "2e", 0.8285, 0.25, 0.2133], ["O", "4f", 0.0681, 0.1644, 0.9546], ["O", "4f", 0.1152, 0.1932, 0.5975], ["O", "4f", 0.1248, 0.0476, 0.9949], ["O", "4f", 0.1412, 0.0217, 0.3698], ["O", "4f", 0.1452, 0.5956, 0.3933], ["O", "4f", 0.1547, 0.6227, 0.7652], ["O", "4f", 0.3872, 0.1199, 0.7935], ["O", "4f", 0.4121, 0.5257, 0.1748], ["O", "4f", 0.4547, 0.5579, 0.7091], ["O", "4f", 0.4779, 0.1481, 0.3853], ["O", "4f", 0.4922, 0.2034, 0.9399]]}}, "notes_on_the_results": {"notes": ["DFT reaches this structure both by itself and after a learned potential has taken the relaxation's first steps. No distortion of lower symmetry was looked for, except any that an order of spins or orbitals brings, so the crystal may be unstable against one.", "Through its 6 O, Mn1 shares edges with 2 Mn, and corners with 6 P. Through their 6 O, Mn2 and Mn3 each share edges with 3 Mn, and corners with 6 P. Through its 4 O, P1 shares corners with 4 Mn and 2 P (P–O–P 138°). Through their 4 O, P2 and P4 each share corners with 5 Mn and 1 P (P–O–P 138 to 141°). Through its 4 O, P3 shares corners with 6 Mn and 1 P (P–O–P 141°).", "The magnetic order is undecided, since the lowest states are too close to rank with confidence.", "Occupations of the d shells' natural orbitals, out of 1 for each spin, with U = 1.7 eV on Mn: Mn1, majority 1.00 × 3, 0.99, 0.85 and minority 0.10, 0.08, 0.03 × 2, 0.02; Mn2, majority 1.00 × 3, 0.99, 0.92 and minority 0.10, 0.06, 0.03 × 2, 0.02; Mn3, majority 1.00 × 3, 0.99, 0.95 and minority 0.09, 0.07, 0.03 × 2, 0.02.", "The electrons with a U may settle in several states, and this is the lowest that a search found in this cell.", "Its Fermi level lies about 0.2 eV below a gap of about 3.8 eV, with 2 holes between them for every 74 atoms. A functional without exact exchange, or a high symmetry, can spread out a carrier that the real crystal traps.", "The crystal comes out as a metal with its U, which suits insulators: a U favours moments, and an order of charges or orbitals that would open a gap can be missed."]}, "run_times": {"relaxation_and_ground_state": ["The learned potential PET-OMat, first guess at the structure, which DFT may not use (74 atoms): 35 s on 4 vCPUs (AMD EPYC).", "r²SCAN+U single point, 65 runs (spin-polarised): from 14 s (74 atoms, 10 k-points, light settings) to 7.7 min (74 atoms, 140 k-points) on 16 vCPUs, summing to 1.8 h.", "r²SCAN+U search for the lowest filling of the orbitals, 3 runs (74 atoms, 6 k-points, spin-polarised, light settings): 45 s to 4.7 min each on 16 vCPUs, summing to 8.2 min.", "r²SCAN+U relaxation, 3 runs (74 atoms, spin-polarised): from 96 s (20 k-points, 8 steps) to 4.2 min (42 k-points, 8 steps) on 16 vCPUs, summing to 8.8 min.", "r²SCAN+U single point with band energies, 2 runs (74 atoms, 140 k-points, spin-polarised): 2.7 min (bands at 19 k-points) and 5.4 min (bands at 109 k-points) on 16 vCPUs.", "Together these used 35 vCPU-hours."]}}